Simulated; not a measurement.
{"formula": "K2Mn(SeO4)2·2H2O", "space_group": "P-1", "property": "orbital make-up of the electronic states", "method": {"name": "r²SCAN+U (U = 1.7 eV on Mn), with Löwdin's projections of the states", "program": "our DFT code", "known_error": "In our tests on eleven compounds of Cr to Ni, VASP's U, which acts on other orbitals than our DFT code's, gave the d states 1 to 9 points more of the valence edge, in one made the lowest empty state another band's, and moved the d states' centre up by up to 0.4 eV and the anion's p down by up to 0.6 in the five where those were compared, while another choice of orbitals often changes a share by 10 to 60% of itself."}, "notes": ["Our DFT code projects the states on free atoms' orbitals, made orthogonal by Löwdin's method, and our own script averages over energy, so counts and shares are approximate.", "A shell's centre is the mean energy of the middle 80% of its filled states, over all its element's atoms, and its marks are the means around their 10% and 90% points. Its count includes its share of the bonds, so a formally empty shell has one too.", "What a shell has below the lowest energy that is counted, as in the 2s bands of N, O and F, is left out, so its count can be short.", "Energies are from the valence-band top, and states are counted down to −12 eV, or −17 for K 3p. A shell may have gaps between its marks, so its centre is a mean and needn't be a level. Weight in a distant band can pull a mark far out, and the centre too.", "The U lowers the filled states of the shell that it acts on and raises the empty ones, so these figures depend on its size.", "The shares of the highest filled and the lowest empty state are means over any states that are degenerate with them. Those within 0.3 eV can differ, since a flatter band nearby can outweigh that state.", "These states are calculated without spin–orbit coupling, which would split Se 4p.", "The remaining notes are on the crystal's structure and ground state.", "In our tests on oxides of divalent Mn or Ni, the gap in r²SCAN with a U was mostly too narrow, by up to 1.8 eV.", "r²SCAN+U can choose the wrong magnetic order, or give one to a crystal that really has none."], "caution": "Some of these results are doubtful; see the notes after them.", "values": {"filled_shells": {"K 3p": {"electrons_per_atom": 6.0, "centre_eV": -11.89, "lower_mark_eV": -12.0, "upper_mark_eV": -11.8}, "Mn 3d": {"electrons_per_atom": 5.2, "centre_eV": -1.9, "lower_mark_eV": -4.5, "upper_mark_eV": -0.1}, "H 1s": {"electrons_per_atom": 0.4, "centre_eV": -7.96, "lower_mark_eV": -8.8, "upper_mark_eV": -5.5}, "Se 4p": {"electrons_per_atom": 1.4, "centre_eV": -6.35, "lower_mark_eV": -6.9, "upper_mark_eV": -4.4}, "O 2p": {"electrons_per_atom": 5.0, "centre_eV": -3.58, "lower_mark_eV": -7.4, "upper_mark_eV": -1.6}}, "shares_within_0.3_eV_of_the_valence_band_top_percent": {"Mn 3d": 56, "O 2p": 39, "Se 4p": 1, "the rest": 4}, "shares_within_0.3_eV_of_the_conduction_band_bottom_percent": {"O 2p": 26, "H 1s": 3, "Mn 3d": 2, "the rest": 68}, "shares_of_the_highest_filled_state_percent": {"Mn 3d": 56, "O 2p": 39, "Se 4p": 1, "the rest": 4}, "shares_of_the_lowest_empty_state_percent": {"O 2p": 23, "H 1s": 3, "Mn 3d": 2, "the rest": 72}}, "structure": {"cell": {"a": 5.669, "b": 6.516, "c": 7.494, "alpha": 109.82, "beta": 97.27, "gamma": 105.22}, "sites": [["K", "2i", 0.2762, 0.6802, 0.2688], ["Mn", "1a", 0, 0, 0], ["H", "2i", 0.1324, -0.0163, 0.6801], ["H", "2i", 0.1478, 0.1546, 0.3976], ["Se", "2i", 0.3653, 0.6915, 0.7723], ["O", "2i", 0.0331, 1.0085, 0.2988], ["O", "2i", 0.1577, 0.7186, 0.9094], ["O", "2i", 0.269, 0.4273, 0.6091], ["O", "2i", 0.3967, 0.881, 0.6697], ["O", "2i", 0.3627, 0.2635, 0.0847]], "relaxed_in": "r²SCAN+U (U = 1.7 eV on Mn)", "starting_structure": "a measured one from the Crystallography Open Database"}, "ground_state": {"method": "r²SCAN+U", "program": "our DFT code", "energy_above_hull_meV_per_atom": 0, "magnetic_order": "antiferromagnetic"}, "notes_on_the_results": {"notes": ["The highest energy at which K 3p holds most of the states is −11.82 eV, and the next band begins 1.10 eV above that.", "The rest of the states lies in shells that aren't named, such as most elements' outer s, or in no orbital, as between the atoms. At the conduction-band bottom it is so large that the named shells are a poor description. Most metals' empty p shells aren't projected on, so their neighbours' counts and shares take in part of that weight."]}, "run_times": {"this_property": ["Our DFT code, r²SCAN+U single point with density of states (38 atoms, 48 k-points, 432-point k-mesh for the density of states, spin-polarised): 4.3 min on 16 vCPUs (AMD EPYC)."]}}